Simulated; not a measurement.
{"formula": "Li4Fe2O5", "space_group": "Cmmm", "property": "magnetocrystalline anisotropy and orbital moments", "method": {"name": "r²SCAN with spin–orbit coupling, in the projected form, by second variation", "program": "dft", "known_error": "On insulators with first-row d³ or high-spin d⁵ ions in our tests, it missed the measured anisotropy by up to 0.35 meV per magnetic atom. On eight of those in the DFT code, second variation missed by up to 0.13 meV, which was half of that crystal's measured value, and gave the wrong sign for one with a tiny anisotropy. r²SCAN has no unique form for spins that can tilt. On 60 random magnets with small cells, in the DFT code but with older PAW data and coarser k-meshes, the spin–orbit part in its multicollinear form, which we trust less, differed from the projected form's by a median of 21%, and had the other sign for 6. In the projected form, second variation came within 10% of self-consistent runs for 56 of the 58 of those that had both."}, "notes": ["In the calculated order, spins are opposed in half of the Fe–Fe pairs at 3.05 Å and in all at 3.94 Å. The real crystal's pattern can be another.", "The anisotropy is for 0 K, and includes the dipolar energy. We haven't tested the orbital moments against measurements.", "An element's sites are numbered as they come in the structure.", "The remaining notes are on the crystal's structure and ground state.", "In our tests on oxides, the gap in r²SCAN with a U missed measured ones by 0.5 eV on average, and was about as often too wide as too narrow.", "r²SCAN+U can choose the wrong magnetic order, or give one to a crystal that really has none."], "values": {"anisotropy_constant_MJ_per_m3": 0.23, "anisotropy_energy_meV_per_magnetic_atom": 0.072, "easy_axis": "[2 −1 0]", "direction_is_clear_of_the_known_error": false, "orbital_moments_μB": {"spins along [2 −1 0]": {"Fe": 0.017}, "spins along [1 0.21 0]": {"Fe": 0.017}}}, "structure": {"cell": {"a": 4.028, "b": 12.453, "c": 4.037}, "sites": [["Li", "2a", 0, 0, 0], ["Li", "2c", 0.5, 0, 0.5], ["Li", "4i", 0, 0.3137, 0], ["Fe", "4j", 0, 0.1582, 0.5], ["O", "2d", 0, 0, 0.5], ["O", "4i", 0, 0.1557, 0], ["O", "4j", 0, 0.3305, 0.5]], "relaxed_in": "r²SCAN+U (U = 2.5 eV on Fe)", "starting_structure": "a calculated one from the Open Quantum Materials Database"}, "ground_state": {"method": "r²SCAN+U", "program": "dft", "energy_above_hull_meV_per_atom": 26, "magnetic_order": "antiferromagnetic"}, "notes_on_the_results": {"notes": ["Spin–orbit coupling is added to the collinear state by second variation. In r²SCAN the spin moments within atomic spheres are Fe ±3.79, O3 ±0.07 μB. This calculation leaves out the U, so its moments and gap differ from the ground state's. Without spin–orbit coupling, and on a rough k-mesh, the gap is about 1.8 eV.", "The easiest direction comes out as [2 −1 0]. Spins along [1 0.21 0] cost 0.072 meV per magnetic atom more, and along c, the hardest, 0.073. The barrier between the first two is K = 0.229 MJ/m³, to within about 0.005 from the k-points and their smearing. In our tests on insulators semilocal functionals have missed by as much as this K, so which direction is easiest is in some doubt. The order has less symmetry than the crystal, and this is for the domain whose spins are reversed by the shortest step along [1 −1 0] and kept by that along [110].", "In meV per magnetic atom, the energy along [1 0.21 0] less that along [2 −1 0] is made of −0.003 from spin–orbit coupling in second variation and +0.075 from the dipolar fields between the atoms (without a sample's shape). Half the change in each element's spin–orbit energy is Li +0.000, Fe −0.003, O +0.000. That splits what two elements cause together equally between them, and would add up to the first part if second order were exact.", "Orbital moments are means over a site's atoms, projected on orthogonalised (Löwdin) atomic orbitals, in second variation, and positive where parallel to the atom's spin.", "The dipolar part is summed over the spin density of the run without spin–orbit coupling. It leaves out each atom's field on itself, taking an atom to be all the points that lie nearest to it.", "In its projected form, r²SCAN sees the spin density only along the direction that is being tested, so a tilt of the spins away from that direction has no exchange field.", "The finest k-mesh has 360 points, with a smearing of 0.05 eV. The directions are compared by their free energies at that smearing. The PAW data and the cutoff, of 594 eV, are the defaults of the DFT code."]}, "run_times": {"this_property": ["r²SCAN single point (22 atoms, 45 k-points, spin-polarised): 13 s on 4 vCPUs (Intel Xeon).", "NumPy and SciPy, dipolar sum over the spin density: 12 s on 4 vCPUs (Intel Xeon).", "r²SCAN single point with force-theorem magnetic anisotropy, continued from the converged state (22 atoms, 45 k-points, 360-point k-mesh for the non-self-consistent bands, spin-polarised): 2.7 min on 4 vCPUs (Intel Xeon).", "Together these used 12 vCPU-minutes."]}}